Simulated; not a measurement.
{"subject": "A step of wet etching: the Ti–N bond of Ti(OOH)(OH)₂–NHTi(OH)₃, attacked in water by HF, with 3 further water molecules", "context": "The cluster is a free molecule that stands for one site of titanium nitride in peroxide, with no lattice to hold it. A metal starts with at most four neighbours here, fewer than it has in many solids, and so may react far more easily than its film. Its levels include its uptake of water, which is taken to be fast, so they aren't like for like with a nonmetal's. It can take up only the case's own few waters, which it shares with any second metal, so it may still have too few. The etchant is met in dilute HF. Clusters and etchants are crossed systematically, so this needn't be a workable etch, and one step's rate isn't a film's etch rate.", "cluster_smiles": "O[O][Ti:1]([OH])([OH])[NH:2][Ti]([OH])([OH])[OH]", "etchant_smiles": "[FH:3]", "numbered_atoms": "1 is the centre, 2 leaves it, and 3 or an atom like it attacks. Protons on N, O, S and halogens are free to move, so the names are of the starting forms.", "total_charge": 0, "method": {"search": "A learned potential (OrbMol-v2), with a correction for the solvent that we fitted to DFT, searched at random for the complexes, intermediates and saddles, with protons passing directly or by way of the other molecules. It kept only paths on which the named etchant breaks the named bond, though a water may bind the centre too, and which leave the cluster's other bonds whole. So an attack by another of the molecules, on another bond or on a capping group may be faster. It also left out structures with a further bridge to a metal, which can be much lower. Most of that search ran on a quicker network that we taught to copy the potential, which then refined the lowest. A second search tried more of the waters on each metal, and other ways of sharing them and their protons, at the minima and saddles of the likelier paths, and a third did so again at those that then seemed to decide the barrier. DFT converged those that seemed clearly lower, and ωB97M-V chose among them. B3LYP-D4 binds each of a metal's ligands about 10 kJ/mol more weakly than ωB97M-V. That, and its liking for H₃O⁺, were then allowed for in choosing those forms, the paths and the side wells. All structures are closed shells, so no path by way of radicals, or of the solid's own electrons and holes, was searched.", "structures_and_vibrations": "B3LYP-D4 in PySCF, in a C-PCM continuum of water with SMD's radii (but at least 2 Å for metals), then converged the lowest candidates, followed each saddle downhill to both its ends by relaxations in short steps, and gave the vibrations, by differences of its forces. Its basis is def2-SVP on H to F, and def2-TZVP on heavier atoms without the main groups' f functions, with diffuse functions on N, chalcogens and halogens. Every structure, vibration and energy here is from DFT or beyond. ", "energies": "Final energies are single points by PySCF, in the def2-TZVPD basis with density fitting, in SMD's continuum of water at 25 °C, with SMD18's radii for Br and I and at least 2 Å for each metal. Elements past Kr have def2's scalar-relativistic core potentials, and there is no other relativity, no spin–orbit coupling and no counterpoise correction. The second continuum is C-PCM, with 1.2 times the van der Waals radii (1.32 Å for H, and at least 2.4 Å for metals) and no surface tensions. The values in a vacuum are on the same structures. There most ions with two or more negative charges don't bind their last electrons, which only the basis holds in. CCSD(T) is a composite estimate of its basis limit in a vacuum, with ωB97M-V's solvation energy added: Hartree–Fock in quadruple zeta, MP2's correlation extrapolated from triple and quadruple zeta (both by PySCF), and Psi4's DLPNO-CCSD(T) less its local MP2 in triple zeta, with its normal cut-offs, but for a tight one on pairs and looser ones on triples. The bases are jun-cc-pV(n+d)Z for H, B to F and Al to Cl, cc-pwCVnZ for the d block, and aug-cc-pwCVnZ less its highest diffuse shell for the heavier p block, with core potentials from Cu on. The d block's outer cores and the heavier p block's d shells are correlated, and other cores are frozen. On 14 small reactions of ours, the local approximation was 0.014 eV (0.6% of their mean size) from canonical CCSD(T) on average, and at most 0.04 eV (3%), and bound every complex a little too weakly.", "charges_and_bond_orders": "Charges, Wiberg's bond orders (both in intrinsic atomic orbitals) and frontier levels are ωB97M-V's in SMD. Atoms are numbered by their lines in that point's own structure, and angles are in degrees.", "free_energies": "A free energy adds to each method's energy the zero-point and thermal terms of a rigid rotor and harmonic oscillator, with Grimme's free-rotor entropy for soft modes, at 1 mol/L. Each state is the lowest arrangement that was found for it, with no symmetry number or entropy of conformers, so values are for one bond. Changes of conformer and of hydrogen bonds, the moves of protons away from an intermediate's centre or within the reactants' and products' complexes, and a metal's uptake of water are all taken to be fast.", "barriers_and_rates": "The barrier is the largest rise in free energy along the path, from the separate reactants, their complex, or any intermediate that is reached before that rise's top. B3LYP-D4, with estimated thermal terms, judges which minima off the path are so reached. But where such a minimum seemed deep enough to raise the barrier, and its way in lay within about 30 kJ/mol of that top, ωB97M-V at 25 °C settles it for all methods. Every method's barrier is along the path that is lowest by ωB97M-V, which needn't be its own lowest. Rates are Eyring's, with no tunnelling or recrossing. The continuum is that of pure water at 25 °C at every temperature, which is a rough stand-in for a hot or concentrated bath, and its own entropy is counted in the energy. Bringing molecules together costs a gas's entropy here, so a barrier from the separate reactants probably grows too fast with temperature, by roughly 15 kJ/mol in 100 K, and these rates give no reliable activation energy."}, "known_errors": "These calculations missed their check against measurements, in every method. On 31 measured rates of molecules in water, ωB97M-V's barriers are 13 kJ/mol (17%) off on average, which is over a hundredfold in rate. It orders 49 of 53 clearly different pairs of molecules' rates rightly, but its differences are about as far off as the measured ones are large. Against 19 etch rates of Si, Ge and their compounds, each taken as one site's barrier, it's 27 kJ/mol (30%) off, and orders only 16 of 21 clear pairs rightly, so it doesn't predict selectivities. Its 22 activation energies are 30 kJ/mol (51%) too low on average. No molecule tested an oxidation, fluoride's attack on Si, or any bond of Si or Ge but Si–O, and nothing tested HfO₂, ZrO₂, a low-k film or any III–V compound but AlN. For metals, ωB97M-V's barriers are 15 kJ/mol (29%) too low on average for eight exchanges on dissolved Al and Ga. Against nine etch rates of metals' oxides they are 44 (54%) too low, and order only 8 of 14 clear pairs rightly. In our own tests, three new searches in place of the one, with an earlier and less thorough way of following them up, moved 102 barriers by 4 kJ/mol (6%) on average, 13 of them by over 10, and by at most 26. Converging and vibrating the structures again in a triple-zeta basis on every atom moved 21 smaller cases' barriers by 1.2 kJ/mol (1.4%) on average, and by at most 4. The forces leave out the grid's response. Adding it, on a finer grid, moved 34 structures' free energies by 0.3 kJ/mol on average (0.4% of a typical barrier), and by at most 3.", "separate_reactants": {"about": "The zero of every level is the cluster alone at 1 mol/L, and the etchant together with its waters at 1 mol/L, each in the continuum. The cluster's form has NH₂(Ti)(Ti) and O(Ti) in place of the named form's NH(Ti)(Ti) and OH(Ti), since none was found that is clearly lower by ωB97M-V. Its metal has taken up no more water there, so the other levels include any that it then binds.", "cluster": {"centre": "Ti3", "centre's_charge": 1.51, "centre's_neighbours": [{"atoms": "Ti3–N6", "group": "NH₂(Ti), which leaves", "length_ang": 2.068, "bond_order": 0.58, "charge": -0.94, "hydrogen_bonds_accepted": 0}, {"atoms": "Ti3–O1", "group": "OH(O)", "length_ang": 2.08, "bond_order": 0.37, "charge": -0.38, "hydrogen_bonds_accepted": 0, "angle_from_the_leaving_atom": 87}, {"atoms": "Ti3–O2", "group": "O(O)", "length_ang": 1.869, "bond_order": 0.8, "charge": -0.42, "hydrogen_bonds_accepted": 0, "angle_from_the_leaving_atom": 120}, {"atoms": "Ti3–O4", "group": "OH", "length_ang": 1.803, "bond_order": 1.06, "charge": -0.74, "hydrogen_bonds_accepted": 0, "angle_from_the_leaving_atom": 98}, {"atoms": "Ti3–O5", "group": "OH", "length_ang": 1.798, "bond_order": 1.06, "charge": -0.75, "hydrogen_bonds_accepted": 0, "angle_from_the_leaving_atom": 110}], "highest_filled_eV": -10.706, "lowest_empty_eV": 0.516}, "etchant_with_its_waters": {"molecules": "HF + 3 H₂O", "highest_filled_eV": -11.694}}, "mechanism": "binding first: the metal takes a new group, beside its waters or in place of one, and the bond breaks afterwards", "lowest_path_found": [{"point": "the reactants' complex", "molecules": "Ti₂H₁₂NO₉⁺ + F⁻ + H₂O", "free_energy_at_25_C_kJ_per_mol": {"ωB97M-V": -20.0, "PBE0-D3(BJ)": -9.5, "r²SCAN-D4": -18.0, "LC-ωPBE-D3(BJ)": -18.1, "ωB97M-V in C-PCM": -20.7}, "energy_without_thermal_terms_by_ωB97M-V_kJ_per_mol": -102.3, "centre": "Ti3", "centre's_charge": 1.48, "centre's_neighbours": [{"atoms": "Ti3–N6", "group": "NH₂(Ti), which leaves", "length_ang": 2.034, "bond_order": 0.64, "charge": -0.93, "hydrogen_bonds_accepted": 0}, {"atoms": "Ti3–O1", "group": "OH(O)", "length_ang": 2.106, "bond_order": 0.33, "charge": -0.4, "hydrogen_bonds_accepted": 0, "angle_from_the_leaving_atom": 86}, {"atoms": "Ti3–O2", "group": "O(O)", "length_ang": 1.903, "bond_order": 0.7, "charge": -0.45, "hydrogen_bonds_accepted": 1, "angle_from_the_leaving_atom": 113}, {"atoms": "Ti3–O4", "group": "OH", "length_ang": 1.816, "bond_order": 1.0, "charge": -0.77, "hydrogen_bonds_accepted": 0, "angle_from_the_leaving_atom": 114}, {"atoms": "Ti3–O12", "group": "OH", "length_ang": 1.767, "bond_order": 1.2, "charge": -0.73, "hydrogen_bonds_accepted": 0, "angle_from_the_leaving_atom": 97}]}, {"point": "saddle 1", "what": "Between the two ends of its descents, Ti3–F11 forms.", "unstable_mode_per_cm": "106i", "that_mode_mostly_changes": ["Ti3–F11"], "free_energy_at_25_C_kJ_per_mol": {"ωB97M-V": -7.1, "PBE0-D3(BJ)": 12.7, "r²SCAN-D4": -3.7, "LC-ωPBE-D3(BJ)": -0.2, "ωB97M-V in C-PCM": -11.0}, "energy_without_thermal_terms_by_ωB97M-V_kJ_per_mol": -91.2, "centre": "Ti3", "centre's_charge": 1.47, "centre's_neighbours": [{"atoms": "Ti3–N6", "group": "NH₂(Ti), which leaves", "length_ang": 2.109, "bond_order": 0.54, "charge": -0.93, "hydrogen_bonds_accepted": 0}, {"atoms": "Ti3–O1", "group": "OH(O)", "length_ang": 2.282, "bond_order": 0.21, "charge": -0.42, "hydrogen_bonds_accepted": 0, "angle_from_the_leaving_atom": 87}, {"atoms": "Ti3–O2", "group": "O(O)", "length_ang": 1.905, "bond_order": 0.71, "charge": -0.45, "hydrogen_bonds_accepted": 0, "angle_from_the_leaving_atom": 88}, {"atoms": "Ti3–O4", "group": "OH", "length_ang": 1.82, "bond_order": 1.04, "charge": -0.77, "hydrogen_bonds_accepted": 0, "angle_from_the_leaving_atom": 95}, {"atoms": "Ti3–O5", "group": "OH", "length_ang": 1.824, "bond_order": 1.03, "charge": -0.75, "hydrogen_bonds_accepted": 0, "angle_from_the_leaving_atom": 97}, {"atoms": "Ti3–O8", "group": "OH₂", "length_ang": 2.2, "bond_order": 0.27, "charge": -0.71, "hydrogen_bonds_accepted": 0, "angle_from_the_leaving_atom": 169}, {"atoms": "Ti3–F11", "group": "F", "length_ang": 2.757, "bond_order": 0.08, "charge": -0.68, "hydrogen_bonds_accepted": 3, "angle_from_the_leaving_atom": 92}]}, {"point": "intermediate 1", "what": "an intermediate with the bond whole, and a new group other than water on the metal", "molecules": "Ti₂H₁₂NO₉F + H₂O", "free_energy_at_25_C_kJ_per_mol": {"ωB97M-V": -43.6, "PBE0-D3(BJ)": -18.4, "r²SCAN-D4": -27.8, "LC-ωPBE-D3(BJ)": -36.8, "ωB97M-V in C-PCM": -47.5}, "energy_without_thermal_terms_by_ωB97M-V_kJ_per_mol": -128.2, "centre": "Ti3", "centre's_charge": 1.43, "centre's_neighbours": [{"atoms": "Ti3–N6", "group": "NH₂(Ti), which leaves", "length_ang": 2.106, "bond_order": 0.52, "charge": -0.93, "hydrogen_bonds_accepted": 0}, {"atoms": "Ti3–O2", "group": "O(O)", "length_ang": 1.936, "bond_order": 0.64, "charge": -0.49, "hydrogen_bonds_accepted": 1, "angle_from_the_leaving_atom": 95}, {"atoms": "Ti3–O5", "group": "O", "length_ang": 1.666, "bond_order": 1.77, "charge": -0.72, "hydrogen_bonds_accepted": 1, "angle_from_the_leaving_atom": 101}, {"atoms": "Ti3–F11", "group": "F", "length_ang": 1.88, "bond_order": 0.61, "charge": -0.61, "hydrogen_bonds_accepted": 0, "angle_from_the_leaving_atom": 90}, {"atoms": "Ti3–O12", "group": "OH₂", "length_ang": 2.222, "bond_order": 0.26, "charge": -0.71, "hydrogen_bonds_accepted": 0, "angle_from_the_leaving_atom": 158}]}, {"point": "saddle 2", "what": "Between the two ends of its descents, Ti3–N6 breaks.", "unstable_mode_per_cm": "85i", "that_mode_mostly_changes": ["Ti3–N6"], "free_energy_at_25_C_kJ_per_mol": {"ωB97M-V": -19.7, "PBE0-D3(BJ)": -11.1, "r²SCAN-D4": -22.9, "LC-ωPBE-D3(BJ)": -10.2, "ωB97M-V in C-PCM": -30.8}, "energy_without_thermal_terms_by_ωB97M-V_kJ_per_mol": -87.9, "centre": "Ti3", "centre's_charge": 1.54, "centre's_neighbours": [{"atoms": "Ti3–N6", "group": "NH₂(Ti), which leaves", "length_ang": 3.143, "bond_order": 0.06, "charge": -0.9, "hydrogen_bonds_accepted": 0}, {"atoms": "Ti3–O1", "group": "OH(O)", "length_ang": 2.096, "bond_order": 0.34, "charge": -0.39, "hydrogen_bonds_accepted": 0, "angle_from_the_leaving_atom": 79}, {"atoms": "Ti3–O2", "group": "O(O)", "length_ang": 1.887, "bond_order": 0.73, "charge": -0.45, "hydrogen_bonds_accepted": 0, "angle_from_the_leaving_atom": 72}, {"atoms": "Ti3–O4", "group": "OH", "length_ang": 1.81, "bond_order": 1.0, "charge": -0.77, "hydrogen_bonds_accepted": 1, "angle_from_the_leaving_atom": 78}, {"atoms": "Ti3–O5", "group": "OH", "length_ang": 1.844, "bond_order": 0.88, "charge": -0.78, "hydrogen_bonds_accepted": 1, "angle_from_the_leaving_atom": 77}, {"atoms": "Ti3–F11", "group": "F", "length_ang": 1.808, "bond_order": 0.79, "charge": -0.51, "hydrogen_bonds_accepted": 0, "angle_from_the_leaving_atom": 176}]}, {"point": "the products' complex", "molecules": "TiH₁₀NO₅⁺ + TiH₂O₄F⁻ + H₂O", "free_energy_at_25_C_kJ_per_mol": {"ωB97M-V": -127.5, "PBE0-D3(BJ)": -109.8, "r²SCAN-D4": -121.8, "LC-ωPBE-D3(BJ)": -122.3, "ωB97M-V in C-PCM": -129.4}, "energy_without_thermal_terms_by_ωB97M-V_kJ_per_mol": -203.0, "centre": "Ti3", "centre's_charge": 1.54, "centre's_neighbours": [{"atoms": "Ti3–N6", "group": "NH₃(Ti), which leaves", "length_ang": 6.18, "bond_order": 0, "charge": -0.78, "hydrogen_bonds_accepted": 0}, {"atoms": "Ti3–O1", "group": "O(O)", "length_ang": 1.896, "bond_order": 0.69, "charge": -0.46, "hydrogen_bonds_accepted": 1}, {"atoms": "Ti3–O2", "group": "O(O)", "length_ang": 1.906, "bond_order": 0.67, "charge": -0.46, "hydrogen_bonds_accepted": 1}, {"atoms": "Ti3–O4", "group": "OH", "length_ang": 1.851, "bond_order": 0.86, "charge": -0.79, "hydrogen_bonds_accepted": 1}, {"atoms": "Ti3–F11", "group": "F", "length_ang": 1.879, "bond_order": 0.59, "charge": -0.57, "hydrogen_bonds_accepted": 1}, {"atoms": "Ti3–O14", "group": "OH", "length_ang": 1.812, "bond_order": 1.01, "charge": -0.77, "hydrogen_bonds_accepted": 0}]}], "barrier": {"at_25_C_kJ_per_mol": {"ωB97M-V": 24.0, "PBE0-D3(BJ)": 22.2, "r²SCAN-D4": 14.3, "LC-ωPBE-D3(BJ)": 26.6, "ωB97M-V in C-PCM": 16.8}, "range_over_the_methods_kJ_per_mol": 12.3, "that_range_as_percent_of_ωB97M-V's_barrier": 51, "by_ωB97M-V_it_runs": "from intermediate 1 to saddle 2", "its_parts_by_ωB97M-V_kJ_per_mol": {"energy_in_a_vacuum": -9.1, "the_continuum": 49.3, "zero_point_energy": -17.5, "thermal_enthalpy": -1.1, "minus_T_times_entropy": 2.3}, "the_same_rise_by_the_structures'_B3LYP-D4_kJ_per_mol": 18.9}, "rates": [{"celsius": 25, "barrier_by_ωB97M-V_kJ_per_mol": 24.0, "log10_of_the_rate_per_second_with_1_mol_per_L_of_etchant": {"ωB97M-V": 8.6, "PBE0-D3(BJ)": 8.9, "r²SCAN-D4": 10.3, "LC-ωPBE-D3(BJ)": 8.1, "ωB97M-V in C-PCM": 9.9}}, {"celsius": 80, "barrier_by_ωB97M-V_kJ_per_mol": 24.5, "log10_of_the_rate_per_second_with_1_mol_per_L_of_etchant": {"ωB97M-V": 9.3, "PBE0-D3(BJ)": 9.2, "r²SCAN-D4": 10.7, "LC-ωPBE-D3(BJ)": 8.9, "ωB97M-V in C-PCM": 10.3}}], "other_minima": [{"point": "intermediate 2", "what": "an intermediate with the bond whole, and a new group other than water on the metal", "molecules": "Ti₂H₁₂NO₉F + H₂O", "free_energy_at_25_C_kJ_per_mol": {"ωB97M-V": -37.4, "PBE0-D3(BJ)": -16.0, "r²SCAN-D4": -21.7, "LC-ωPBE-D3(BJ)": -30.8, "ωB97M-V in C-PCM": -39.3}, "energy_without_thermal_terms_by_ωB97M-V_kJ_per_mol": -118.5, "centre": "Ti3", "centre's_charge": 1.41, "centre's_neighbours": [{"atoms": "Ti3–N6", "group": "NH₂(Ti), which leaves", "length_ang": 2.157, "bond_order": 0.45, "charge": -0.92, "hydrogen_bonds_accepted": 0}, {"atoms": "Ti3–O2", "group": "OH(O)", "length_ang": 2.669, "bond_order": 0.09, "charge": -0.43, "hydrogen_bonds_accepted": 0, "angle_from_the_leaving_atom": 95}, {"atoms": "Ti3–O4", "group": "O", "length_ang": 1.647, "bond_order": 1.92, "charge": -0.69, "hydrogen_bonds_accepted": 0, "angle_from_the_leaving_atom": 100}, {"atoms": "Ti3–O5", "group": "OH", "length_ang": 1.947, "bond_order": 0.62, "charge": -0.83, "hydrogen_bonds_accepted": 2, "angle_from_the_leaving_atom": 89}, {"atoms": "Ti3–F11", "group": "F", "length_ang": 1.906, "bond_order": 0.55, "charge": -0.58, "hydrogen_bonds_accepted": 1, "angle_from_the_leaving_atom": 87}, {"atoms": "Ti3–O12", "group": "OH₂", "length_ang": 2.188, "bond_order": 0.29, "charge": -0.7, "hydrogen_bonds_accepted": 0, "angle_from_the_leaving_atom": 166}]}], "ways_into_side_wells": [{"from": "intermediate 1", "to": "intermediate 2", "point": "saddle 3", "what": "Between the two ends of its descents, H25 moves from O13 to O2 and H26 moves from O10 to O13.", "unstable_mode_per_cm": "480i", "that_mode_mostly_changes": ["O2–H25", "O13–H25"], "free_energy_at_25_C_kJ_per_mol": {"ωB97M-V": -19.3, "PBE0-D3(BJ)": -3.3, "r²SCAN-D4": -12.7, "LC-ωPBE-D3(BJ)": -19.9, "ωB97M-V in C-PCM": -18.3}, "energy_without_thermal_terms_by_ωB97M-V_kJ_per_mol": -96.3, "centre": "Ti3", "centre's_charge": 1.42, "centre's_neighbours": [{"atoms": "Ti3–N6", "group": "NH₂(Ti), which leaves", "length_ang": 2.091, "bond_order": 0.56, "charge": -0.94, "hydrogen_bonds_accepted": 0}, {"atoms": "Ti3–O2", "group": "O(O)", "length_ang": 2.046, "bond_order": 0.46, "charge": -0.45, "hydrogen_bonds_accepted": 1, "angle_from_the_leaving_atom": 91}, {"atoms": "Ti3–O4", "group": "OH₂", "length_ang": 2.227, "bond_order": 0.26, "charge": -0.71, "hydrogen_bonds_accepted": 0, "angle_from_the_leaving_atom": 161}, {"atoms": "Ti3–O5", "group": "O", "length_ang": 1.663, "bond_order": 1.8, "charge": -0.69, "hydrogen_bonds_accepted": 1, "angle_from_the_leaving_atom": 97}, {"atoms": "Ti3–F11", "group": "F", "length_ang": 1.859, "bond_order": 0.67, "charge": -0.58, "hydrogen_bonds_accepted": 0, "angle_from_the_leaving_atom": 97}, {"atoms": "Ti3–O12", "group": "OH₂", "length_ang": 2.538, "bond_order": 0.13, "charge": -0.78, "hydrogen_bonds_accepted": 0, "angle_from_the_leaving_atom": 82}], "other_changing_bonds": [{"atoms": "O2–H25", "length_ang": 1.255, "bond_order": 0.37}, {"atoms": "O10–H26", "length_ang": 1.452, "bond_order": 0.24}, {"atoms": "O13–H25", "length_ang": 1.16, "bond_order": 0.47}, {"atoms": "O13–H26", "length_ang": 1.057, "bond_order": 0.6}]}], "net_reaction": {"about": "That bond's reaction with the neutral reagent, between separate molecules in the continuum with no explicit water, each at 1 mol/L but for water, which is pure. The form of O[O][Ti]([OH])([OH])[NH][Ti]([OH])([OH])[OH] that is used has NH₂(Ti)(Ti) and O(Ti) in place of the named form's NH(Ti)(Ti) and OH(Ti), since none was found that is clearly lower by ωB97M-V. The form of [NH2][Ti]([OH])([OH])[OH] that is used has NH₃(Ti) and O(Ti) in place of the named form's NH₂(Ti) and OH(Ti), since none was found that is clearly lower by ωB97M-V. Against eight measured equilibria, ωB97M-V's net reactions are 28 kJ/mol (109%) too favourable for the four in which HF replaces a borate's OH, and 6 (47%) off on average for the rest. Against the NBS tables (Wagman et al., J. Phys. Chem. Ref. Data 11, Suppl. 2, 1982), ωB97M-V in SMD hydrates a lone HF 14 kJ/mol (43%) too weakly, and a water 4 kJ/mol (16%) too strongly, which by itself makes the side with HF too high.", "smiles": "F + O[O][Ti]([OH])([OH])[NH][Ti]([OH])([OH])[OH] >> O[O][Ti]([OH])([OH])[F] + [NH2][Ti]([OH])([OH])[OH]", "free_energy_at_25_C_kJ_per_mol": {"ωB97M-V": -96.7, "PBE0-D3(BJ)": -86.2, "r²SCAN-D4": -92.2, "LC-ωPBE-D3(BJ)": -95.6, "CCSD(T)": -100.4, "ωB97M-V in C-PCM": -94.2}, "energy_without_thermal_terms_by_ωB97M-V_kJ_per_mol": -87.4}, "other_saddles_or_held_points": {"about": "These are the structures' own B3LYP-D4 energies, with no thermal terms, above the reactants' complex. None is on the paths above.", "list": [{"between": ["the reactants' complex", "intermediate 2"], "is_a_saddle": true, "energy_kJ_per_mol": 59.1, "changing_bonds_ang": ["Ti–F 2.36", "F–H 1.06", "O–H 1.31"]}]}, "starts_in_the_search": 10625, "series": ["Ti(OH)₂–NHTi(OH)₃, with OH or OOH on the centre, in which what changes is the number of OOH groups on the centre", "Ti(OOH)(OH)₂–NHTi(OH)₃ with each etchant"], "structures_ang": {"the separate cluster": ["O 0.306 1.453 1.541", "O -0.389 2.413 0.696", "Ti 0.699 1.477 -0.501", "O -0.212 1.579 -2.054", "O 2.331 2.186 -0.757", "N 0.823 -0.584 -0.375", "Ti -0.826 -1.591 0.425", "O -0.344 -3.295 0.944", "O -1.180 -0.556 1.719", "O -2.134 -1.607 -0.872", "H -0.382 0.675 1.721", "H -1.145 1.363 -2.215", "H 2.814 2.800 -0.179", "H 1.059 -0.968 -1.298", "H -0.162 -3.550 1.862", "H 1.618 -0.811 0.239", "H -2.877 -0.984 -0.896"], "the reactants' complex": ["O 0.832 -2.389 1.121", "O 1.497 -1.297 1.827", "Ti -0.336 -1.080 2.286", "O -0.937 -2.201 3.583", "O -1.504 1.682 -0.569", "N -1.560 -0.942 0.668", "Ti -0.813 -0.186 -1.256", "O 0.454 -1.642 -1.252", "O -2.062 -0.681 -2.191", "O 0.146 0.893 -2.815", "F -0.135 2.599 1.308", "O -0.440 0.608 2.798", "O 2.654 1.522 -2.280", "O 1.273 0.845 -0.073", "H 0.775 -2.100 0.113", "H -2.457 1.793 -0.435", "H 0.926 1.574 0.499", "H -1.901 -1.882 0.438", "H 0.243 -2.418 -1.793", "H -0.308 1.469 2.269", "H 1.121 1.118 -2.755", "H -1.020 2.120 0.217", "H 1.600 0.161 0.544", "H -0.041 0.616 -3.725", "H 2.369 1.295 -1.359", "H 3.308 0.848 -2.521", "H -1.292 -1.935 4.446", "H -2.392 -0.392 0.906"], "saddle 1": ["O 0.005 1.101 -1.929", "O -0.572 0.156 -0.991", "Ti 1.100 -0.743 -1.148", "O 1.714 -2.300 -0.433", "O 2.452 -0.415 -2.328", "N 1.811 0.483 0.414", "Ti 0.266 1.472 1.456", "O 0.015 -1.797 -2.746", "O 0.944 2.293 2.709", "O 0.104 2.731 0.034", "F -0.671 -2.032 0.527", "O -2.933 -0.769 0.874", "O -1.826 1.444 1.748", "O 0.050 -0.462 2.301", "H 0.119 1.910 -1.321", "H -0.890 -2.078 -2.534", "H -0.260 -1.173 1.631", "H 2.431 1.191 0.010", "H 0.455 -2.570 -3.136", "H 2.407 0.325 -2.954", "H 0.551 3.590 0.067", "H 0.985 -2.656 0.121", "H -2.122 -1.305 0.654", "H -3.391 -0.634 0.031", "H -2.312 2.217 1.422", "H -2.304 0.621 1.398", "H -0.525 -0.529 3.079", "H 2.398 -0.071 1.043"], "intermediate 1": ["O -0.412 -2.546 0.978", "O 0.746 -1.666 1.074", "Ti -0.107 -0.269 2.109", "O 2.076 1.961 -0.026", "O 1.020 0.952 2.223", "N -1.306 0.426 0.523", "Ti -1.052 0.152 -1.570", "O -1.228 -1.736 -1.397", "O -2.500 0.675 -2.150", "O 1.370 -0.475 -1.264", "F -1.529 0.007 3.306", "O 0.522 -1.559 3.805", "O -0.118 -0.017 -3.551", "O -0.080 2.082 -1.538", "H -0.761 -2.322 0.059", "H 2.735 2.657 0.111", "H -0.654 2.839 -1.345", "H -2.230 0.021 0.709", "H -2.067 -2.146 -1.655", "H -0.159 -1.766 4.465", "H 1.869 0.305 -0.950", "H 1.765 1.667 0.872", "H 0.956 -2.400 3.586", "H 1.254 -1.027 -0.453", "H -0.254 0.719 -4.169", "H 0.843 -0.141 -3.476", "H 0.734 2.176 -0.962", "H -1.431 1.430 0.684"], "saddle 2": ["O 0.823 -2.939 0.304", "O 0.366 -2.826 -1.078", "Ti -1.070 -2.125 -0.075", "O -1.133 -1.041 1.373", "O -2.026 -1.320 -1.431", "N 0.783 0.256 -0.953", "Ti 1.878 0.545 0.576", "O 2.651 -1.182 0.413", "O 1.097 0.116 2.239", "O 3.346 1.616 0.396", "F -2.066 -3.568 0.370", "O -2.491 1.382 -1.701", "O 0.694 2.351 0.809", "O -1.856 1.695 0.950", "H 1.604 -2.254 0.368", "H 0.972 -0.464 -1.648", "H 0.086 0.919 -1.289", "H -2.033 -1.694 -2.328", "H 3.368 -1.354 -0.217", "H -0.320 -0.654 1.810", "H 3.574 2.175 -0.363", "H -2.369 0.404 -1.654", "H -1.749 0.743 1.158", "H -3.421 1.511 -1.943", "H 0.819 3.041 0.139", "H -0.298 2.176 0.868", "H 0.921 0.804 2.899", "H -2.153 1.688 0.007"], "the products' complex": ["O 0.491 2.610 0.096", "O -0.941 2.528 -0.215", "Ti 0.169 2.297 -1.747", "O -0.551 0.698 -2.340", "O 2.864 -0.308 -0.769", "N -2.060 -2.455 1.515", "Ti -0.303 -1.159 1.718", "O -1.741 0.321 1.002", "O 0.895 -2.587 1.582", "O -0.474 -0.873 3.334", "F 1.997 1.967 -2.021", "O -0.359 -1.518 -0.758", "O 1.153 0.255 1.200", "O -0.185 3.671 -2.874", "H 1.265 -2.982 2.386", "H -0.507 0.465 -3.283", "H -0.052 4.618 -2.701", "H -2.930 -1.987 1.780", "H -1.447 1.149 0.519", "H 0.876 1.161 0.896", "H 1.825 -0.038 0.520", "H -1.986 -3.295 2.094", "H 0.482 -1.927 -1.013", "H -0.432 -0.713 -1.327", "H 3.801 -0.253 -0.529", "H 2.683 0.503 -1.292", "H -2.365 0.616 1.682", "H -2.169 -2.765 0.545"], "intermediate 2": ["O -0.421 2.977 0.355", "O -1.109 1.741 0.074", "Ti 0.310 0.379 -1.732", "O 1.080 -0.110 -3.103", "O 1.488 1.678 -0.886", "N 1.033 -1.105 -0.343", "Ti 0.547 -1.060 1.659", "O -0.611 -2.398 1.470", "O 1.946 0.616 1.469", "O 1.718 -1.726 2.901", "F -1.366 -0.530 -1.694", "O -0.737 2.023 -2.727", "O -0.645 0.274 2.245", "O -2.341 -2.708 -0.510", "H 0.456 2.777 -0.072", "H 2.054 -1.064 -0.433", "H 2.271 1.983 -1.367", "H 0.758 -2.013 -0.727", "H -1.317 -2.580 0.782", "H 1.857 1.124 0.608", "H 1.516 -2.539 3.391", "H -1.122 1.818 -3.595", "H -1.446 2.435 -2.206", "H -0.985 1.221 0.921", "H 1.891 1.268 2.185", "H -1.496 -0.024 2.603", "H -3.268 -2.558 -0.271", "H -2.061 -1.896 -0.996"], "saddle 3": ["O 0.788 -1.979 0.511", "O 0.974 -0.561 0.669", "Ti -0.433 0.647 1.533", "O 0.753 0.199 3.363", "O 0.280 2.057 1.015", "N -1.714 0.396 -0.101", "Ti -0.846 0.094 -2.040", "O -0.643 -1.766 -1.648", "O -2.074 0.221 -3.142", "O 0.914 0.237 -2.926", "F -1.738 1.183 2.744", "O -1.330 -1.648 2.139", "O 2.552 0.073 -1.044", "O -0.341 2.173 -1.594", "H 0.231 -2.016 -0.337", "H 1.704 0.071 3.214", "H 0.374 2.514 -2.155", "H -2.331 -0.400 0.088", "H -1.373 -2.387 -1.789", "H -0.609 -2.146 1.696", "H 1.088 -0.399 -3.636", "H 0.680 0.838 4.091", "H -1.211 -1.809 3.087", "H 2.918 0.953 -0.854", "H 1.818 -0.210 -0.191", "H 1.936 0.165 -1.897", "H -0.038 2.283 -0.652", "H -2.328 1.216 -0.145"]}, "run_times": ["search by a learned potential (OrbMol-v2) plus a model of solvation (28 atoms): 543 s on 32 vCPUs (AMD EPYC).", "convergence of saddles, with the descents to their ends, by B3LYP-D4 in C-PCM water, in PySCF, 10 runs (28 atoms): 498 to 2,288 s each on 16 vCPUs (AMD EPYC, Intel Xeon).", "relaxation of the lowest candidates by B3LYP-D4 in C-PCM water, in PySCF, 11 runs (28 atoms): 393 to 1,097 s each on 16 vCPUs (AMD EPYC, Intel Xeon).", "search by a learned potential (OrbMol-v2) plus a model of solvation, 9 runs (10 to 28 atoms): 38 to 1,023 s each on 16 vCPUs (AMD EPYC, Intel Xeon).", "vibrations by B3LYP-D4 in C-PCM water, in PySCF, 8 runs (28 atoms): 729 to 1,449 s each on 32 vCPUs (AMD EPYC).", "def2-TZVPD single points in PySCF, in four functionals in SMD water, and in ωB97M-V also in C-PCM and a vacuum, 18 runs (28 atoms): 966 to 1,609 s each on 8 vCPUs (AMD EPYC, Intel Xeon).", "relaxation of the lowest candidates by B3LYP-D4 in C-PCM water, in PySCF (17 atoms): 375 s on 8 vCPUs (AMD EPYC).", "vibrations by B3LYP-D4 in C-PCM water, in PySCF (17 atoms): 475 s on 16 vCPUs (AMD EPYC).", "relaxation of the lowest candidates by B3LYP-D4 in C-PCM water, in PySCF, 8 runs (2 to 11 atoms): 12 to 153 s each on 4 vCPUs (AMD EPYC, Intel Xeon).", "vibrations by B3LYP-D4 in C-PCM water, in PySCF, 5 runs (2 to 11 atoms): 7 to 167 s each on 4 vCPUs (AMD EPYC, Intel Xeon).", "def2-TZVPD single points in PySCF, in four functionals in SMD water, and in ωB97M-V also in C-PCM and a vacuum, 6 runs (2 to 17 atoms): 11 to 660 s each on 4 vCPUs (AMD EPYC, Intel Xeon).", "search by a learned potential (OrbMol-v2) plus a model of solvation, 3 runs (2 to 10 atoms): 11 to 338 s each on 4 vCPUs (AMD EPYC)."]}